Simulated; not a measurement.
{"formula": "C8H6Cd2I4N4", "space_group": "P2_1/c", "property": "effective masses", "method": {"name": "r²SCAN+rVV10 without spin–orbit coupling or phonons, as the bare bands' conductivity masses, averaged over each edge's carriers at 300 K", "program": "The DFT code and BoltzTraP2 26.3.1"}, "notes": ["The layers lie in the bc plane.", "A carrier's mass is the harmonic mean over directions.", "The distance to the next band is the least at one k-point, among the states within 0.1 eV of the edge.", "Spin–orbit coupling on its heavy atoms can change the masses markedly.", "Coordinates of k are in the reciprocal axes of the conventional cell.", "The remaining notes are on the crystal's structure and ground state.", "The gap in r²SCAN+rVV10 is typically 20 to 30% too narrow, by our tests.", "With spin–orbit coupling a gap in r²SCAN+rVV10 is usually too narrow, so it needn't be nearer the real one than the gap without."], "caution": "Some of these results are doubtful; see the notes after them.", "structure": {"cell": {"a": 7.889, "b": 14.292, "c": 7.687, "beta": 115.89}, "sites": [["Cd", "4e", 0.0275, 0.263, 0.4162], ["C", "4e", 0.3228, 0.5926, 0.8556], ["C", "4e", 0.3673, 0.6466, 0.2019], ["C", "4e", 0.4513, 0.5409, 0.014], ["C", "4e", 0.4786, 0.5727, 0.1943], ["N", "4e", 0.22, 0.662, 0.8726], ["N", "4e", 0.237, 0.687, 0.0459], ["H", "4e", 0.2978, 0.5779, 0.7082], ["H", "4e", 0.3796, 0.6726, 0.3392], ["H", "4e", 0.4206, 0.0421, 0.1716], ["I", "4e", 0.0012, 0.0965, 0.1764], ["I", "4e", 0.2872, 0.158, 0.7736]], "relaxed_in": "r²SCAN+rVV10", "starting_structure": "a measured one from the Crystallography Open Database"}, "values": {"electron_mass_mₑ": 9.3, "electron_masses_by_direction_mₑ": {"at 15° from a": 5.3, "at 15° from the normal to the ab plane": 12, "along b": 20}, "electron_mass_within_layers_mₑ": 11, "electron_density_of_states_mass_mₑ": 9.3, "effective_density_of_conduction_states_at_300_K_per_cm3": 7.2e+20, "conduction_bottom_at": "near k = (0.11, 0, −0.33)", "distance_to_the_next_conduction_band_eV": 0.0, "hole_mass_mₑ": 4.3, "hole_masses_by_direction_mₑ": {"along b": 2.0, "at 6° from c": 5.9, "at 6° from the normal to the bc plane": 25}, "hole_mass_within_layers_mₑ": 3.0, "hole_density_of_states_mass_mₑ": 8.5, "effective_density_of_valence_states_at_300_K_per_cm3": 6.2e+20, "valence_top_at": "near k = (0.14, 0.16, −0.13)", "distance_to_the_next_valence_band_eV": 0.0}, "ground_state": {"method": "r²SCAN+rVV10", "program": "dft", "energy_above_hull_meV_per_atom": 257, "magnetic_order": "none"}, "notes_on_the_results": {"notes": ["With spin–orbit coupling the valence top is at Γ, so the holes' masses may differ from these.", "A check of the slopes at some points suggests that the interpolation makes the holes about 8% too light.", "The remaining notes are on the crystal's structure and ground state.", "The ground state's band edges weren't searched for again with spin–orbit coupling, so its gap with that may be too wide."], "on_the_method": {"known_error": "We have no test on bands as narrow as its electrons' and holes', whose masses depend strongly on the functional, and whose real carriers often hop as small polarons."}}, "run_times": {"this_property": ["r²SCAN+rVV10 single point with band energies, 7 runs (48 atoms, 18 k-points): from 7 s (bands at 2 k-points) to 2.5 min (bands at 320 k-points) on 16 vCPUs (AMD EPYC), summing to 8.0 min.", "BoltzTraP2, band interpolation and Boltzmann transport (48 atoms, 10 bands, 734 irreducible k-points): 24 s on 4 vCPUs (AMD EPYC).", "Together these used 2.1 vCPU-hours."]}}